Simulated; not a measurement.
{"material": "amorphous In₀.₇Hf₀.₃O₁.₆₅ on 4H-SiC", "family": "amorphous insulators on GaN and silicon carbide", "design": {"channel": "4H-SiC", "host": "In", "guest": "Hf", "share": 0.3, "nitrogen": 0}, "what": "one periodic stack of amorphous In₀.₇Hf₀.₃O₁.₆₅ and 4H-SiC(0001), with two interfaces", "formula": "Hf12In28C120H24O78Si120", "method": "Quenched from the melt with the learned potential PET-MAD, and partly relaxed in r²SCAN with the channel's inner planes held. The barriers use this stack's line-up, HSE06 edges for the channel, and dielectric-dependent PBE0 edges for the vibrating glass. The channel is two mirrored halves, whose backs are capped with hydrogen and face each other across a gap.", "check_against_measurements": {"summary": "Barriers for holes were compared with 18 photoemission values from three groups, mostly of simple oxides on GaN. A change of insulator within one group's values was 0.63 eV off, against 1.03 eV for predicting no change, but among the metal oxides alone it was hardly better than predicting no change. Barriers for electrons failed the same check (1.6 eV off, no better than no change), and oxynitrides, the interface's own dipole and the other properties are unchecked.", "properties": {"barrier for holes": {"bar": "missed, with an error in a change of 0.63 eV, where 0.5 was allowed and predicting no change gives 1.03", "least_change_taken_as_resolved": "0.65 eV"}}, "failed": {"barrier for electrons": "an error in a change of 1.63 eV, against a bar of 0.50 and 1.60 for predicting no change"}}, "known_limit": "Against 12 measured cases on GaN and SiC, ten of this method's conduction edges were within about 0.8 eV, as often high as low. MgO's was about 3 eV too low, and that of an oxide of Al and Ti 1.5 eV too high. So a change in the barrier for electrons between insulators was no better than predicting none.", "caveats": ["By our own rule, a cell is partly crystallised if its cations' strongest Bragg peak is over half a perfect crystal's. Glassy ones have 0.15 to 0.4 of it, and some lie between.", "The hybrid's gaps of these glasses can miss those of real films by about 2 eV either way. Silica's is 9.9 eV against a measured 8.9 (Afanas'ev and Stesmans, 2000), and MgO's barriers on GaN are 2.3 eV for holes and 0.1 for electrons, against a measured 1.2 and 2.8 (Supardan and colleagues, 2019)."], "quench_ps": 13.8, "partly_crystallised": false, "strongest_bragg_peak_of_the_cations": 0.212, "barriers_ev": {"electrons": -1.684, "holes": 2.151}, "r2scan_gap_at_one_k_point_ev": 0.884, "largest_force_left_ev_angstrom": 0.028, "structure_from_learned_potential": {"lattice_angstrom": [[9.228, 5.328, 0.0], [-9.228, 5.328, 0.0], [0.0, 0.0, 45.826]], "sites_fractional": [["Si", 0.0006, 0.5032, 0.5994], ["Si", 0.1679, 0.8355, 0.5984], ["Si", 0.0002, 0.9992, 0.5981], ["Si", 0.168, 0.336, 0.5974], ["Si", 0.3358, 0.6707, 0.5973], ["Si", 0.3354, 0.1685, 0.5985], ["Si", 0.4995, 0.5007, 0.5981], ["Si", 0.6686, 0.8348, 0.5981], ["Si", 0.5011, 0.9998, 0.5987], ["Si", 0.6665, 0.3349, 0.598], ["Si", 0.8351, 0.6657, 0.599], ["Si", 0.8344, 0.1669, 0.5974], ["C", 0.167, 0.6684, 0.5845], ["C", 0.3357, 0.002, 0.5847], ["C", 0.1676, 0.1675, 0.585], ["C", 0.3338, 0.502, 0.5841], ["C", 0.5028, 0.8359, 0.5842], ["C", 0.5001, 0.3341, 0.5841], ["C", 0.6684, 0.6673, 0.5849], ["C", 0.835, 0.0009, 0.584], ["C", 0.6672, 0.1674, 0.5849], ["C", 0.8339, 0.5002, 0.5847], ["C", 0.0002, 0.8334, 0.5845], ["C", 0.0005, 0.3356, 0.5846], ["Si", 0.1663, 0.6668, 0.5434], ["Si", 0.3339, 0.0004, 0.5434], ["Si", 0.1668, 0.1666, 0.5433], ["Si", 0.3333, 0.5003, 0.543], ["Si", 0.5005, 0.8339, 0.5431], ["Si", 0.4999, 0.3333, 0.5431], ["Si", 0.6671, 0.6667, 0.5435], ["Si", 0.8336, 1.0, 0.543], ["Si", 0.6665, 0.1666, 0.5433], ["Si", 0.8335, 0.5001, 0.5434], ["Si", 0.9997, 0.8331, 0.5434], ["Si", 1.0, 0.334, 0.5433], ["C", 0.1667, 0.5, 0.5294], ["C", 0.3333, 0.8333, 0.5294], ["C", 0.1667, 1.0, 0.5294], ["C", 0.3333, 0.3333, 0.5294], ["C", 0.5, 0.6667, 0.5294], ["C", 0.5, 0.1667, 0.5294], ["C", 0.6667, 0.5, 0.5294], ["C", 0.8333, 0.8333, 0.5294], ["C", 0.6667, 1.0, 0.5294], ["C", 0.8333, 0.3333, 0.5294], ["C", 0.0, 0.6667, 0.5294], ["C", 0.0, 0.1667, 0.5294], ["Si", 0.1667, 0.5, 0.4881], ["Si", 0.3333, 0.8333, 0.4881], ["Si", 0.1667, 1.0, 0.4881], ["Si", 0.3333, 0.3333, 0.4881], ["Si", 0.5, 0.6667, 0.4881], ["Si", 0.5, 0.1667, 0.4881], ["Si", 0.6667, 0.5, 0.4881], ["Si", 0.8333, 0.8333, 0.4881], ["Si", 0.6667, 1.0, 0.4881], ["Si", 0.8333, 0.3333, 0.4881], ["Si", 0.0, 0.6667, 0.4881], ["Si", 0.0, 0.1667, 0.4881], ["C", 0.1667, 0.6667, 0.4744], ["C", 0.3333, 0.0, 0.4744], ["C", 0.1667, 0.1667, 0.4744], ["C", 0.3333, 0.5, 0.4744], ["C", 0.5, 0.8333, 0.4744], ["C", 0.5, 0.3333, 0.4744], ["C", 0.6667, 0.6667, 0.4744], ["C", 0.8333, 0.0, 0.4744], ["C", 0.6667, 0.1667, 0.4744], ["C", 0.8333, 0.5, 0.4744], ["C", 0.0, 0.8333, 0.4744], ["C", 0.0, 0.3333, 0.4744], ["Si", 0.1667, 0.6667, 0.4332], ["Si", 0.3333, 0.0, 0.4332], ["Si", 0.1667, 0.1667, 0.4332], ["Si", 0.3333, 0.5, 0.4332], ["Si", 0.5, 0.8333, 0.4332], ["Si", 0.5, 0.3333, 0.4332], ["Si", 0.6667, 0.6667, 0.4332], ["Si", 0.8333, 0.0, 0.4332], ["Si", 0.6667, 0.1667, 0.4332], ["Si", 0.8333, 0.5, 0.4332], ["Si", 0.0, 0.8333, 0.4332], ["Si", 0.0, 0.3333, 0.4332], ["C", 1.0, 0.5, 0.4196], ["C", 0.1667, 0.8333, 0.4196], ["C", 0.0, 0.0, 0.4196], ["C", 0.1667, 0.3333, 0.4196], ["C", 0.3333, 0.6667, 0.4196], ["C", 0.3333, 0.1667, 0.4196], ["C", 0.5, 0.5, 0.4196], ["C", 0.6667, 0.8333, 0.4196], ["C", 0.5, 1.0, 0.4196], ["C", 0.6667, 0.3333, 0.4196], ["C", 0.8333, 0.6667, 0.4196], ["C", 0.8333, 0.1667, 0.4196], ["Si", 1.0, 0.5, 0.3782], ["Si", 0.1667, 0.8333, 0.3782], ["Si", 0.0, 0.0, 0.3782], ["Si", 0.1667, 0.3333, 0.3782], ["Si", 0.3333, 0.6667, 0.3782], ["Si", 0.3333, 0.1667, 0.3782], ["Si", 0.5, 0.5, 0.3782], ["Si", 0.6667, 0.8333, 0.3782], ["Si", 0.5, 1.0, 0.3782], ["Si", 0.6667, 0.3333, 0.3782], ["Si", 0.8333, 0.6667, 0.3782], ["Si", 0.8333, 0.1667, 0.3782], ["C", 0.1667, 0.6667, 0.3645], ["C", 0.3333, 0.0, 0.3645], ["C", 0.1667, 0.1667, 0.3645], ["C", 0.3333, 0.5, 0.3645], ["C", 0.5, 0.8333, 0.3645], ["C", 0.5, 0.3333, 0.3645], ["C", 0.6667, 0.6667, 0.3645], ["C", 0.8333, 0.0, 0.3645], ["C", 0.6667, 0.1667, 0.3645], ["C", 0.8333, 0.5, 0.3645], ["C", 0.0, 0.8333, 0.3645], ["C", 0.0, 0.3333, 0.3645], ["H", 0.1667, 0.6667, 0.3411], ["H", 0.3333, 0.0, 0.3411], ["H", 0.1667, 0.1667, 0.3411], ["H", 0.3333, 0.5, 0.3411], ["H", 0.5, 0.8333, 0.3411], ["H", 0.5, 0.3333, 0.3411], ["H", 0.6667, 0.6667, 0.3411], ["H", 0.8333, 0.0, 0.3411], ["H", 0.6667, 0.1667, 0.3411], ["H", 0.8333, 0.5, 0.3411], ["H", 0.0, 0.8333, 0.3411], ["H", 0.0, 0.3333, 0.3411], ["Si", 0.9978, 0.4998, 0.9982], ["Si", 0.1664, 0.8341, 0.9986], ["Si", 0.0028, 0.0006, 0.9987], ["Si", 0.1638, 0.3316, 0.9991], ["Si", 0.3334, 0.6679, 0.9986], ["Si", 0.3351, 0.1688, 0.001], ["Si", 0.4945, 0.4973, 0.0029], ["Si", 0.6657, 0.8288, 0.9999], ["Si", 0.5018, 0.0003, 0.0007], ["Si", 0.6642, 0.3337, 0.9994], ["Si", 0.8317, 0.6651, 0.9993], ["Si", 0.8339, 0.168, 0.9991], ["C", 0.1661, 0.6672, 0.0123], ["C", 0.3338, 0.9997, 0.0134], ["C", 0.1663, 0.1661, 0.0136], ["C", 0.3283, 0.4998, 0.0139], ["C", 0.5011, 0.8331, 0.0137], ["C", 0.5004, 0.3331, 0.0149], ["C", 0.666, 0.6652, 0.0144], ["C", 0.8339, 0.9996, 0.012], ["C", 0.6678, 0.168, 0.0134], ["C", 0.8315, 0.4995, 0.0132], ["C", 0.9991, 0.833, 0.0128], ["C", 0.9986, 0.3331, 0.0132], ["Si", 0.1665, 0.6666, 0.054], ["Si", 0.3332, 0.9996, 0.0547], ["Si", 0.1663, 0.1665, 0.0547], ["Si", 0.3316, 0.5, 0.0549], ["Si", 0.5001, 0.8331, 0.0548], ["Si", 0.5004, 0.3332, 0.0554], ["Si", 0.667, 0.6667, 0.0552], ["Si", 0.8337, 0.0002, 0.0542], ["Si", 0.6673, 0.1673, 0.0547], ["Si", 0.833, 0.4999, 0.0544], ["Si", 0.9999, 0.8332, 0.0544], ["Si", 0.9997, 0.3335, 0.0544], ["C", 0.1667, 0.5, 0.0686], ["C", 0.3333, 0.8333, 0.0686], ["C", 0.1667, 1.0, 0.0686], ["C", 0.3333, 0.3333, 0.0686], ["C", 0.5, 0.6667, 0.0686], ["C", 0.5, 0.1667, 0.0686], ["C", 0.6667, 0.5, 0.0686], ["C", 0.8333, 0.8333, 0.0686], ["C", 0.6667, 1.0, 0.0686], ["C", 0.8333, 0.3333, 0.0686], ["C", 0.0, 0.6667, 0.0686], ["C", 0.0, 0.1667, 0.0686], ["Si", 0.1667, 0.5, 0.1099], ["Si", 0.3333, 0.8333, 0.1099], ["Si", 0.1667, 1.0, 0.1099], ["Si", 0.3333, 0.3333, 0.1099], ["Si", 0.5, 0.6667, 0.1099], ["Si", 0.5, 0.1667, 0.1099], ["Si", 0.6667, 0.5, 0.1099], ["Si", 0.8333, 0.8333, 0.1099], ["Si", 0.6667, 1.0, 0.1099], ["Si", 0.8333, 0.3333, 0.1099], ["Si", 0.0, 0.6667, 0.1099], ["Si", 0.0, 0.1667, 0.1099], ["C", 0.1667, 0.6667, 0.1237], ["C", 0.3333, 0.0, 0.1237], ["C", 0.1667, 0.1667, 0.1237], ["C", 0.3333, 0.5, 0.1237], ["C", 0.5, 0.8333, 0.1237], ["C", 0.5, 0.3333, 0.1237], ["C", 0.6667, 0.6667, 0.1237], ["C", 0.8333, 0.0, 0.1237], ["C", 0.6667, 0.1667, 0.1237], ["C", 0.8333, 0.5, 0.1237], ["C", 0.0, 0.8333, 0.1237], ["C", 0.0, 0.3333, 0.1237], ["Si", 0.1667, 0.6667, 0.1648], ["Si", 0.3333, 0.0, 0.1648], ["Si", 0.1667, 0.1667, 0.1648], ["Si", 0.3333, 0.5, 0.1648], ["Si", 0.5, 0.8333, 0.1648], ["Si", 0.5, 0.3333, 0.1648], ["Si", 0.6667, 0.6667, 0.1648], ["Si", 0.8333, 0.0, 0.1648], ["Si", 0.6667, 0.1667, 0.1648], ["Si", 0.8333, 0.5, 0.1648], ["Si", 0.0, 0.8333, 0.1648], ["Si", 0.0, 0.3333, 0.1648], ["C", 1.0, 0.5, 0.1785], ["C", 0.1667, 0.8333, 0.1785], ["C", 0.0, 0.0, 0.1785], ["C", 0.1667, 0.3333, 0.1785], ["C", 0.3333, 0.6667, 0.1785], ["C", 0.3333, 0.1667, 0.1785], ["C", 0.5, 0.5, 0.1785], ["C", 0.6667, 0.8333, 0.1785], ["C", 0.5, 1.0, 0.1785], ["C", 0.6667, 0.3333, 0.1785], ["C", 0.8333, 0.6667, 0.1785], ["C", 0.8333, 0.1667, 0.1785], ["Si", 1.0, 0.5, 0.2198], ["Si", 0.1667, 0.8333, 0.2198], ["Si", 0.0, 0.0, 0.2198], ["Si", 0.1667, 0.3333, 0.2198], ["Si", 0.3333, 0.6667, 0.2198], ["Si", 0.3333, 0.1667, 0.2198], ["Si", 0.5, 0.5, 0.2198], ["Si", 0.6667, 0.8333, 0.2198], ["Si", 0.5, 1.0, 0.2198], ["Si", 0.6667, 0.3333, 0.2198], ["Si", 0.8333, 0.6667, 0.2198], ["Si", 0.8333, 0.1667, 0.2198], ["C", 0.1667, 0.6667, 0.2335], ["C", 0.3333, 0.0, 0.2335], ["C", 0.1667, 0.1667, 0.2335], ["C", 0.3333, 0.5, 0.2335], ["C", 0.5, 0.8333, 0.2335], ["C", 0.5, 0.3333, 0.2335], ["C", 0.6667, 0.6667, 0.2335], ["C", 0.8333, 0.0, 0.2335], ["C", 0.6667, 0.1667, 0.2335], ["C", 0.8333, 0.5, 0.2335], ["C", 0.0, 0.8333, 0.2335], ["C", 0.0, 0.3333, 0.2335], ["H", 0.1667, 0.6667, 0.2569], ["H", 0.3333, 0.0, 0.2569], ["H", 0.1667, 0.1667, 0.2569], ["H", 0.3333, 0.5, 0.2569], ["H", 0.5, 0.8333, 0.2569], ["H", 0.5, 0.3333, 0.2569], ["H", 0.6667, 0.6667, 0.2569], ["H", 0.8333, 0.0, 0.2569], ["H", 0.6667, 0.1667, 0.2569], ["H", 0.8333, 0.5, 0.2569], ["H", 0.0, 0.8333, 0.2569], ["H", 0.0, 0.3333, 0.2569], ["O", 0.9323, 0.4138, 0.898], ["O", 0.9181, 0.0176, 0.6919], ["O", 0.6445, 0.0206, 0.6981], ["In", 0.1088, 0.1414, 0.7889], ["Hf", 0.5014, 0.8393, 0.9375], ["In", 0.4682, 0.1381, 0.9345], ["O", 0.1953, 0.0431, 0.6969], ["O", 0.5649, 0.3001, 0.8019], ["In", 0.2043, 0.2303, 0.7172], ["O", 0.0042, 0.5118, 0.635], ["O", 0.0405, 0.2594, 0.8185], ["O", 0.4677, 0.8597, 0.8559], ["Hf", 0.9668, 0.386, 0.7194], ["Hf", 0.7328, 0.8366, 0.8867], ["O", 0.29, 0.114, 0.7999], ["O", 0.3513, 0.6872, 0.9632], ["O", 0.9607, 0.9774, 0.8163], ["In", 0.487, 0.05, 0.7191], ["O", 0.7634, 0.9911, 0.8588], ["O", 0.3445, 0.1793, 0.9656], ["O", 0.0988, 0.2488, 0.9045], ["O", 0.8033, 0.8003, 0.7399], ["O", 0.4915, 0.4889, 0.6332], ["O", 0.6568, 0.8099, 0.9638], ["In", 0.8325, 0.8212, 0.6627], ["O", 0.3534, 0.8775, 0.687], ["O", 0.9235, 0.5964, 0.8437], ["Hf", 0.6368, 0.6112, 0.9403], ["Hf", 0.7884, 0.9857, 0.7269], ["Hf", 0.466, 0.324, 0.7681], ["O", 0.6607, 0.3335, 0.634], ["O", 0.9959, 0.9983, 0.6341], ["O", 0.2746, 0.3257, 0.7624], ["In", 0.827, 0.3411, 0.9371], ["O", 0.1534, 0.3191, 0.9638], ["O", 0.8318, 0.1696, 0.9626], ["In", 0.9254, 0.0995, 0.9313], ["In", 0.0012, 0.1693, 0.6591], ["Hf", 0.8973, 0.5582, 0.6728], ["O", 0.4688, 0.564, 0.8013], ["O", 0.654, 0.3254, 0.9634], ["O", 0.0098, 0.0034, 0.9622], ["In", 0.9623, 0.7898, 0.8178], ["In", 0.5585, 0.5906, 0.7118], ["Hf", 0.0931, 0.9123, 0.9296], ["O", 0.1496, 0.514, 0.7438], ["O", 0.9182, 0.4724, 0.7911], ["O", 0.4264, 0.0756, 0.8609], ["O", 0.8177, 0.6637, 0.9634], ["O", 0.4194, 0.921, 0.909], ["O", 0.1726, 0.8238, 0.8275], ["O", 0.0997, 0.3242, 0.6926], ["O", 0.8591, 0.1932, 0.7371], ["In", 0.8484, 0.5873, 0.761], ["In", 0.5116, 0.8181, 0.6651], ["O", 0.6148, 0.5003, 0.7491], ["O", 0.293, 0.6953, 0.7981], ["In", 0.9111, 0.5841, 0.8889], ["O", 0.8436, 0.6631, 0.6347], ["O", 0.4865, 0.6827, 0.7445], ["O", 0.7246, 0.1882, 0.8377], ["O", 0.6657, 0.79, 0.6912], ["In", 0.28, 0.2933, 0.9338], ["In", 0.1285, 0.3221, 0.8618], ["O", 0.0957, 0.7843, 0.8966], ["In", 0.8179, 0.0736, 0.8161], ["In", 0.1961, 0.5139, 0.6607], ["In", 0.024, 0.884, 0.7259], ["Hf", 0.2874, 0.9951, 0.6641], ["O", 0.3412, 0.1706, 0.6347], ["O", 0.7508, 0.6344, 0.9003], ["O", 0.2605, 0.0876, 0.9152], ["O", 0.4919, 0.1686, 0.6798], ["O", 0.3439, 0.6789, 0.6327], ["In", 0.2793, 0.8574, 0.8708], ["In", 0.0932, 0.5795, 0.8196], ["O", 0.7016, 0.9859, 0.9116], ["O", 0.3615, 0.8784, 0.7472], ["O", 0.8334, 0.1623, 0.6336], ["O", 0.5078, 0.0002, 0.9647], ["In", 0.678, 0.1717, 0.6611], ["O", 0.612, 0.3702, 0.8558], ["O", 0.0399, 0.0757, 0.7454], ["O", 0.9682, 0.7652, 0.6871], ["O", 0.1638, 0.8468, 0.9632], ["O", 0.4293, 0.17, 0.7431], ["O", 0.7733, 0.6457, 0.7977], ["O", 0.2103, 0.5444, 0.8524], ["O", 0.3315, 0.3298, 0.8546], ["In", 0.7627, 0.3935, 0.8243], ["O", 0.0944, 0.586, 0.6897], ["O", 0.4826, 0.4912, 0.9677], ["O", 0.8817, 0.5163, 0.7234], ["O", 0.5032, 0.9973, 0.6351], ["O", 0.1738, 0.8502, 0.6336], ["Hf", 0.51, 0.3616, 0.6629], ["O", 0.0565, 0.8029, 0.7675], ["In", 0.2702, 0.8946, 0.7851], ["In", 0.4257, 0.6732, 0.8345], ["Hf", 0.4205, 0.2202, 0.8367], ["O", 0.5532, 0.7064, 0.913], ["O", 0.6735, 0.8387, 0.6338], ["In", 0.5406, 0.4917, 0.8756], ["O", 0.1646, 0.3375, 0.6335], ["O", 0.3986, 0.3734, 0.6972], ["O", 0.6857, 0.5155, 0.682], ["O", 0.9874, 0.4968, 0.9633], ["O", 0.6442, 0.207, 0.9077], ["O", 0.9246, 0.9222, 0.9081], ["O", 0.6111, 0.6861, 0.855], ["Hf", 0.6184, 0.0648, 0.8747], ["In", 0.3125, 0.5417, 0.771], ["O", 0.846, 0.3434, 0.6817], ["In", 0.2808, 0.7013, 0.7184], ["In", 0.6556, 0.732, 0.777], ["O", 0.3771, 0.6238, 0.6888], ["O", 0.4863, 0.4148, 0.9171], ["O", 0.7245, 0.9566, 0.7775]]}, "structure_after_r2scan": {"lattice_angstrom": [[9.228, 5.328, 0.0], [-9.228, 5.328, 0.0], [0.0, 0.0, 45.826]], "sites_fractional": [["Si", 0.0005, 0.5022, 0.599], ["Si", 0.1675, 0.8342, 0.5982], ["Si", 0.9999, 0.9982, 0.5979], ["Si", 0.1677, 0.3349, 0.5973], ["Si", 0.3354, 0.6695, 0.5972], ["Si", 0.335, 0.1675, 0.5983], ["Si", 0.4993, 0.4999, 0.5981], ["Si", 0.6683, 0.8337, 0.5979], ["Si", 0.5005, 0.9987, 0.5985], ["Si", 0.667, 0.3348, 0.598], ["Si", 0.8351, 0.6649, 0.5987], ["Si", 0.8343, 0.1659, 0.5973], ["C", 0.167, 0.6675, 0.5845], ["C", 0.3351, 0.001, 0.5847], ["C", 0.1674, 0.1667, 0.585], ["C", 0.3337, 0.5011, 0.5842], ["C", 0.5024, 0.8349, 0.5842], ["C", 0.5002, 0.3335, 0.5843], ["C", 0.6681, 0.6665, 0.585], ["C", 0.8348, 0.0001, 0.584], ["C", 0.667, 0.1668, 0.585], ["C", 0.8339, 0.4995, 0.5846], ["C", 0.0001, 0.8326, 0.5845], ["C", 0.0004, 0.3346, 0.5847], ["Si", 0.1663, 0.6666, 0.5433], ["Si", 0.3338, 0.0002, 0.5433], ["Si", 0.1668, 0.1665, 0.5433], ["Si", 0.3333, 0.5001, 0.543], ["Si", 0.5004, 0.8337, 0.5431], ["Si", 0.5, 0.3332, 0.5431], ["Si", 0.667, 0.6665, 0.5434], ["Si", 0.8336, 0.9998, 0.543], ["Si", 0.6665, 0.1665, 0.5433], ["Si", 0.8335, 0.5, 0.5433], ["Si", 0.9997, 0.833, 0.5433], ["Si", 1.0, 0.3338, 0.5432], ["C", 0.1667, 0.5, 0.5294], ["C", 0.3333, 0.8333, 0.5294], ["C", 0.1667, 1.0, 0.5294], ["C", 0.3333, 0.3333, 0.5294], ["C", 0.5, 0.6667, 0.5294], ["C", 0.5, 0.1667, 0.5294], ["C", 0.6667, 0.5, 0.5294], ["C", 0.8333, 0.8333, 0.5294], ["C", 0.6667, 1.0, 0.5294], ["C", 0.8333, 0.3333, 0.5294], ["C", 0.0, 0.6667, 0.5294], ["C", 0.0, 0.1667, 0.5294], ["Si", 0.1667, 0.5, 0.4881], ["Si", 0.3333, 0.8333, 0.4881], ["Si", 0.1667, 1.0, 0.4881], ["Si", 0.3333, 0.3333, 0.4881], ["Si", 0.5, 0.6667, 0.4881], ["Si", 0.5, 0.1667, 0.4881], ["Si", 0.6667, 0.5, 0.4881], ["Si", 0.8333, 0.8333, 0.4881], ["Si", 0.6667, 1.0, 0.4881], ["Si", 0.8333, 0.3333, 0.4881], ["Si", 0.0, 0.6667, 0.4881], ["Si", 0.0, 0.1667, 0.4881], ["C", 0.1667, 0.6667, 0.4744], ["C", 0.3333, 0.0, 0.4744], ["C", 0.1667, 0.1667, 0.4744], ["C", 0.3333, 0.5, 0.4744], ["C", 0.5, 0.8333, 0.4744], ["C", 0.5, 0.3333, 0.4744], ["C", 0.6667, 0.6667, 0.4744], ["C", 0.8333, 0.0, 0.4744], ["C", 0.6667, 0.1667, 0.4744], ["C", 0.8333, 0.5, 0.4744], ["C", 0.0, 0.8333, 0.4744], ["C", 0.0, 0.3333, 0.4744], ["Si", 0.1667, 0.6667, 0.4332], ["Si", 0.3333, 0.0, 0.4332], ["Si", 0.1667, 0.1667, 0.4332], ["Si", 0.3333, 0.5, 0.4332], ["Si", 0.5, 0.8333, 0.4332], ["Si", 0.5, 0.3333, 0.4332], ["Si", 0.6667, 0.6667, 0.4332], ["Si", 0.8333, 0.0, 0.4332], ["Si", 0.6667, 0.1667, 0.4332], ["Si", 0.8333, 0.5, 0.4332], ["Si", 0.0, 0.8333, 0.4332], ["Si", 0.0, 0.3333, 0.4332], ["C", 1.0, 0.5, 0.4196], ["C", 0.1667, 0.8333, 0.4196], ["C", 0.0, 0.0, 0.4196], ["C", 0.1667, 0.3333, 0.4196], ["C", 0.3333, 0.6667, 0.4196], ["C", 0.3333, 0.1667, 0.4196], ["C", 0.5, 0.5, 0.4196], ["C", 0.6667, 0.8333, 0.4196], ["C", 0.5, 1.0, 0.4196], ["C", 0.6667, 0.3333, 0.4196], ["C", 0.8333, 0.6667, 0.4196], ["C", 0.8333, 0.1667, 0.4196], ["Si", 1.0, 0.5, 0.3782], ["Si", 0.1667, 0.8333, 0.3782], ["Si", 0.0, 0.0, 0.3782], ["Si", 0.1667, 0.3333, 0.3782], ["Si", 0.3333, 0.6667, 0.3782], ["Si", 0.3333, 0.1667, 0.3782], ["Si", 0.5, 0.5, 0.3782], ["Si", 0.6667, 0.8333, 0.3782], ["Si", 0.5, 1.0, 0.3782], ["Si", 0.6667, 0.3333, 0.3782], ["Si", 0.8333, 0.6667, 0.3782], ["Si", 0.8333, 0.1667, 0.3782], ["C", 0.1667, 0.6667, 0.3645], ["C", 0.3333, 0.0, 0.3645], ["C", 0.1667, 0.1667, 0.3645], ["C", 0.3333, 0.5, 0.3645], ["C", 0.5, 0.8333, 0.3645], ["C", 0.5, 0.3333, 0.3645], ["C", 0.6667, 0.6667, 0.3645], ["C", 0.8333, 0.0, 0.3645], ["C", 0.6667, 0.1667, 0.3645], ["C", 0.8333, 0.5, 0.3645], ["C", 0.0, 0.8333, 0.3645], ["C", 0.0, 0.3333, 0.3645], ["H", 0.1667, 0.6667, 0.3411], ["H", 0.3333, 0.0, 0.3411], ["H", 0.1667, 0.1667, 0.3411], ["H", 0.3333, 0.5, 0.3411], ["H", 0.5, 0.8333, 0.3411], ["H", 0.5, 0.3333, 0.3411], ["H", 0.6667, 0.6667, 0.3411], ["H", 0.8333, 0.0, 0.3411], ["H", 0.6667, 0.1667, 0.3411], ["H", 0.8333, 0.5, 0.3411], ["H", 0.0, 0.8333, 0.3411], ["H", 0.0, 0.3333, 0.3411], ["Si", 0.997, 0.499, 0.9984], ["Si", 0.1657, 0.8332, 0.999], ["Si", 0.0019, 0.9996, 0.9992], ["Si", 0.1627, 0.3304, 0.9993], ["Si", 0.3322, 0.6669, 0.999], ["Si", 0.3342, 0.1678, 0.0013], ["Si", 0.4934, 0.4962, 0.003], ["Si", 0.6647, 0.8281, 0.0002], ["Si", 0.501, 0.9998, 0.001], ["Si", 0.6634, 0.3329, 0.9997], ["Si", 0.831, 0.6642, 0.9995], ["Si", 0.8332, 0.167, 0.9994], ["C", 0.1652, 0.6663, 0.0124], ["C", 0.3332, 0.9991, 0.0135], ["C", 0.1657, 0.1655, 0.0137], ["C", 0.3276, 0.4989, 0.0139], ["C", 0.5003, 0.8325, 0.0137], ["C", 0.4994, 0.3325, 0.0149], ["C", 0.665, 0.6642, 0.0143], ["C", 0.8331, 0.9987, 0.0121], ["C", 0.6671, 0.1673, 0.0134], ["C", 0.8311, 0.4989, 0.0132], ["C", 0.9984, 0.8321, 0.0129], ["C", 0.998, 0.3325, 0.0132], ["Si", 0.1662, 0.6664, 0.0542], ["Si", 0.3331, 0.9995, 0.0548], ["Si", 0.1663, 0.1663, 0.0548], ["Si", 0.3314, 0.4998, 0.0549], ["Si", 0.4999, 0.8329, 0.0549], ["Si", 0.5004, 0.3331, 0.0555], ["Si", 0.6667, 0.6663, 0.0552], ["Si", 0.8334, 0.9999, 0.0544], ["Si", 0.6672, 0.1672, 0.0548], ["Si", 0.8328, 0.4997, 0.0545], ["Si", 0.9997, 0.833, 0.0545], ["Si", 0.9997, 0.3333, 0.0545], ["C", 0.1667, 0.5, 0.0686], ["C", 0.3333, 0.8333, 0.0686], ["C", 0.1667, 1.0, 0.0686], ["C", 0.3333, 0.3333, 0.0686], ["C", 0.5, 0.6667, 0.0686], ["C", 0.5, 0.1667, 0.0686], ["C", 0.6667, 0.5, 0.0686], ["C", 0.8333, 0.8333, 0.0686], ["C", 0.6667, 1.0, 0.0686], ["C", 0.8333, 0.3333, 0.0686], ["C", 0.0, 0.6667, 0.0686], ["C", 0.0, 0.1667, 0.0686], ["Si", 0.1667, 0.5, 0.1099], ["Si", 0.3333, 0.8333, 0.1099], ["Si", 0.1667, 1.0, 0.1099], ["Si", 0.3333, 0.3333, 0.1099], ["Si", 0.5, 0.6667, 0.1099], ["Si", 0.5, 0.1667, 0.1099], ["Si", 0.6667, 0.5, 0.1099], ["Si", 0.8333, 0.8333, 0.1099], ["Si", 0.6667, 1.0, 0.1099], ["Si", 0.8333, 0.3333, 0.1099], ["Si", 0.0, 0.6667, 0.1099], ["Si", 0.0, 0.1667, 0.1099], ["C", 0.1667, 0.6667, 0.1237], ["C", 0.3333, 0.0, 0.1237], ["C", 0.1667, 0.1667, 0.1237], ["C", 0.3333, 0.5, 0.1237], ["C", 0.5, 0.8333, 0.1237], ["C", 0.5, 0.3333, 0.1237], ["C", 0.6667, 0.6667, 0.1237], ["C", 0.8333, 0.0, 0.1237], ["C", 0.6667, 0.1667, 0.1237], ["C", 0.8333, 0.5, 0.1237], ["C", 0.0, 0.8333, 0.1237], ["C", 0.0, 0.3333, 0.1237], ["Si", 0.1667, 0.6667, 0.1648], ["Si", 0.3333, 0.0, 0.1648], ["Si", 0.1667, 0.1667, 0.1648], ["Si", 0.3333, 0.5, 0.1648], ["Si", 0.5, 0.8333, 0.1648], ["Si", 0.5, 0.3333, 0.1648], ["Si", 0.6667, 0.6667, 0.1648], ["Si", 0.8333, 0.0, 0.1648], ["Si", 0.6667, 0.1667, 0.1648], ["Si", 0.8333, 0.5, 0.1648], ["Si", 0.0, 0.8333, 0.1648], ["Si", 0.0, 0.3333, 0.1648], ["C", 1.0, 0.5, 0.1785], ["C", 0.1667, 0.8333, 0.1785], ["C", 0.0, 0.0, 0.1785], ["C", 0.1667, 0.3333, 0.1785], ["C", 0.3333, 0.6667, 0.1785], ["C", 0.3333, 0.1667, 0.1785], ["C", 0.5, 0.5, 0.1785], ["C", 0.6667, 0.8333, 0.1785], ["C", 0.5, 1.0, 0.1785], ["C", 0.6667, 0.3333, 0.1785], ["C", 0.8333, 0.6667, 0.1785], ["C", 0.8333, 0.1667, 0.1785], ["Si", 1.0, 0.5, 0.2198], ["Si", 0.1667, 0.8333, 0.2198], ["Si", 0.0, 0.0, 0.2198], ["Si", 0.1667, 0.3333, 0.2198], ["Si", 0.3333, 0.6667, 0.2198], ["Si", 0.3333, 0.1667, 0.2198], ["Si", 0.5, 0.5, 0.2198], ["Si", 0.6667, 0.8333, 0.2198], ["Si", 0.5, 1.0, 0.2198], ["Si", 0.6667, 0.3333, 0.2198], ["Si", 0.8333, 0.6667, 0.2198], ["Si", 0.8333, 0.1667, 0.2198], ["C", 0.1667, 0.6667, 0.2335], ["C", 0.3333, 0.0, 0.2335], ["C", 0.1667, 0.1667, 0.2335], ["C", 0.3333, 0.5, 0.2335], ["C", 0.5, 0.8333, 0.2335], ["C", 0.5, 0.3333, 0.2335], ["C", 0.6667, 0.6667, 0.2335], ["C", 0.8333, 0.0, 0.2335], ["C", 0.6667, 0.1667, 0.2335], ["C", 0.8333, 0.5, 0.2335], ["C", 0.0, 0.8333, 0.2335], ["C", 0.0, 0.3333, 0.2335], ["H", 0.1667, 0.6667, 0.2569], ["H", 0.3333, 0.0, 0.2569], ["H", 0.1667, 0.1667, 0.2569], ["H", 0.3333, 0.5, 0.2569], ["H", 0.5, 0.8333, 0.2569], ["H", 0.5, 0.3333, 0.2569], ["H", 0.6667, 0.6667, 0.2569], ["H", 0.8333, 0.0, 0.2569], ["H", 0.6667, 0.1667, 0.2569], ["H", 0.8333, 0.5, 0.2569], ["H", 0.0, 0.8333, 0.2569], ["H", 0.0, 0.3333, 0.2569], ["O", 0.9312, 0.4102, 0.8986], ["O", 0.9207, 0.016, 0.692], ["O", 0.6462, 0.0197, 0.6984], ["In", 0.109, 0.1376, 0.789], ["Hf", 0.498, 0.8359, 0.9381], ["In", 0.4671, 0.137, 0.9351], ["O", 0.1994, 0.0377, 0.6972], ["O", 0.5643, 0.3, 0.8018], ["In", 0.203, 0.2255, 0.7168], ["O", 0.0032, 0.5092, 0.6349], ["O", 0.0395, 0.2542, 0.8187], ["O", 0.4635, 0.8543, 0.8567], ["Hf", 0.9662, 0.3823, 0.7194], ["Hf", 0.7291, 0.8322, 0.8872], ["O", 0.2902, 0.1088, 0.7995], ["O", 0.3491, 0.6848, 0.9634], ["O", 0.9619, 0.9743, 0.8169], ["In", 0.4859, 0.0477, 0.7186], ["O", 0.7599, 0.9863, 0.859], ["O", 0.3419, 0.1765, 0.9657], ["O", 0.0969, 0.2426, 0.9045], ["O", 0.804, 0.8019, 0.7397], ["O", 0.4919, 0.4883, 0.6334], ["O", 0.6551, 0.8085, 0.9638], ["In", 0.832, 0.8188, 0.6622], ["O", 0.3555, 0.8739, 0.6866], ["O", 0.9203, 0.5907, 0.8445], ["Hf", 0.6355, 0.6095, 0.941], ["Hf", 0.7896, 0.9847, 0.7264], ["Hf", 0.4682, 0.3258, 0.7678], ["O", 0.6627, 0.3345, 0.6342], ["O", 0.996, 0.9961, 0.6342], ["O", 0.2749, 0.3233, 0.7626], ["In", 0.8258, 0.3394, 0.938], ["O", 0.1497, 0.316, 0.9638], ["O", 0.8299, 0.1671, 0.9627], ["In", 0.9238, 0.096, 0.9319], ["In", 0.001, 0.1671, 0.6587], ["Hf", 0.8948, 0.5549, 0.6719], ["O", 0.4678, 0.5641, 0.8011], ["O", 0.6521, 0.3255, 0.9635], ["O", 0.0081, 0.0006, 0.9625], ["In", 0.9598, 0.7849, 0.8185], ["In", 0.5543, 0.5883, 0.7109], ["Hf", 0.0905, 0.9091, 0.9305], ["O", 0.1483, 0.512, 0.7438], ["O", 0.9184, 0.4699, 0.7919], ["O", 0.4247, 0.0725, 0.8606], ["O", 0.8172, 0.6633, 0.9634], ["O", 0.4184, 0.9213, 0.9094], ["O", 0.1699, 0.8198, 0.8283], ["O", 0.0982, 0.3208, 0.6926], ["O", 0.8621, 0.1905, 0.7376], ["In", 0.8491, 0.584, 0.7617], ["In", 0.5103, 0.8142, 0.6644], ["O", 0.6143, 0.5063, 0.7494], ["O", 0.2905, 0.6921, 0.7984], ["In", 0.9082, 0.58, 0.8898], ["O", 0.8428, 0.6608, 0.6346], ["O", 0.4826, 0.6816, 0.744], ["O", 0.7236, 0.1847, 0.8382], ["O", 0.6653, 0.7882, 0.6908], ["In", 0.2784, 0.2906, 0.9346], ["In", 0.126, 0.3145, 0.862], ["O", 0.092, 0.7806, 0.8971], ["In", 0.8163, 0.0682, 0.8166], ["In", 0.1932, 0.512, 0.6602], ["In", 0.0242, 0.8797, 0.7258], ["Hf", 0.2896, 0.9918, 0.6633], ["O", 0.3415, 0.1688, 0.6348], ["O", 0.747, 0.6297, 0.9004], ["O", 0.2568, 0.0827, 0.9153], ["O", 0.493, 0.1664, 0.6795], ["O", 0.3425, 0.6774, 0.6327], ["In", 0.2775, 0.857, 0.872], ["In", 0.0921, 0.5763, 0.8208], ["O", 0.6983, 0.982, 0.9117], ["O", 0.3525, 0.878, 0.7466], ["O", 0.833, 0.1606, 0.6336], ["O", 0.5076, 0.9987, 0.9647], ["In", 0.6781, 0.1699, 0.6605], ["O", 0.6082, 0.366, 0.8557], ["O", 0.044, 0.0715, 0.7455], ["O", 0.9649, 0.7596, 0.6874], ["O", 0.1639, 0.8456, 0.9634], ["O", 0.4454, 0.1801, 0.7423], ["O", 0.7722, 0.6435, 0.7979], ["O", 0.2094, 0.5357, 0.8522], ["O", 0.3278, 0.3238, 0.8541], ["In", 0.7604, 0.3884, 0.8247], ["O", 0.0922, 0.583, 0.6899], ["O", 0.4802, 0.4892, 0.9676], ["O", 0.8768, 0.5079, 0.7244], ["O", 0.5007, 0.9958, 0.6352], ["O", 0.1726, 0.8466, 0.6336], ["Hf", 0.509, 0.3589, 0.6625], ["O", 0.0532, 0.7978, 0.7679], ["In", 0.266, 0.8871, 0.7856], ["In", 0.425, 0.6716, 0.8347], ["Hf", 0.4187, 0.2167, 0.8364], ["O", 0.5494, 0.7022, 0.9133], ["O", 0.6732, 0.8377, 0.6337], ["In", 0.5369, 0.4869, 0.876], ["O", 0.1648, 0.3357, 0.6336], ["O", 0.3976, 0.3692, 0.697], ["O", 0.6844, 0.512, 0.682], ["O", 0.9868, 0.4966, 0.9634], ["O", 0.6428, 0.2045, 0.9078], ["O", 0.9198, 0.9168, 0.9088], ["O", 0.6072, 0.681, 0.8553], ["Hf", 0.6162, 0.0615, 0.8754], ["In", 0.3107, 0.5391, 0.7711], ["O", 0.8445, 0.3413, 0.6819], ["In", 0.2803, 0.6988, 0.7182], ["In", 0.6541, 0.7272, 0.7762], ["O", 0.3751, 0.6197, 0.6884], ["O", 0.4838, 0.409, 0.9172], ["O", 0.7226, 0.9516, 0.778]]}, "definitions": "The barrier for holes is the channel's valence edge less the insulator's, and that for electrons is the insulator's conduction edge less the channel's. By our own rule, the glass's valence edge passes over one filled level for every 20 anions, which in oxides usually puts it 0.2 to 0.7 eV under the highest, and with nitrogen can put it further. Its conduction edge passes over up to as many empty levels that are spread over fewer than ten atoms.", "run_times": ["r²SCAN and HSE06 on the channel's crystal (8 atoms): 8 s on 16 vCPUs (Intel Xeon).", "melt, quench and vibrations of the glass with PET-MAD, 6 runs (106 atoms): 1,119 to 2,034 s each on 4 vCPUs (AMD EPYC, Intel Xeon).", "r²SCAN relaxation of the glass in the DFT code, 6 runs (106 atoms): 276 to 663 s each on 16 vCPUs (AMD EPYC, Intel Xeon).", "levels of the glass in the DFT code, once with HSE06 and twice with dielectric-dependent PBE0, 6 runs (106 atoms): 383 to 657 s each on 16 vCPUs (AMD EPYC, Intel Xeon).", "melt and quench of the insulator on the channel with PET-MAD, 10 runs (286 atoms): 1,077 to 3,033 s each on 16 vCPUs (AMD EPYC).", "r²SCAN relaxation of the stack in the DFT code, 10 runs (382 atoms): 238 to 387 s each on 16 vCPUs (AMD EPYC, Intel Xeon)."]}